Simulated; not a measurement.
{"formula": "SrCa5O6", "space_group": "C2/m", "property": "point defect", "of": {"defect": "Cl on O's site", "site": ["O", "8j", 0.2433, 0.3281, 0.7462]}, "method": {"name": "HSE06 supercell at one k-point, with the atoms held where r²SCAN left them after a search in PBEsol, and corrected for its size", "program": "VASP 6.6.1, with our DFT code for the band gap and the permittivities, and pydefect 0.10.1 for the correction", "known_error": "Twenty donors' levels were 0.13 eV from measured ones on average, but the eight deeper than 0.1 eV were 0.3 off and the worst 1.2."}, "notes": ["Charges from +1 to −1 were calculated, in a supercell of 60 atoms whose images lie 9.7 Å apart. There, at one mean-value k-point, away from Γ, VASP relaxed eleven defect structures with PBEsol, and then, with r²SCAN, the best at each charge that the defect held. A relaxation stops, often at its first step in the second functional, once it is predicted to gain under 4 meV more in the first or 8 meV in the second, and that gain is counted. One that runs out of steps may have up to 50 meV left. The size correction (after Kumagai and Oba) uses a static permittivity of 15.3 to 15.6 by axis. Of two sites it is on the one that is lowest at a charge of +1, by 0.04 eV in PBEsol. Its other charges were started only there, and on another site its levels may differ.", "Only the nearest neighbours are listed, so longer bonds may be left out.", "The remaining notes are on the crystal's structure and ground state.", "The gap in r²SCAN is typically 20 to 30% too narrow, by our tests."], "caution": "Some of these results are doubtful; see the notes after them.", "values": {"host_band_gap_eV": 5.19, "stable_charges": [1, 0], "transition_levels": [{"charges": "+1/0", "above_valence_band_eV": 5.16, "below_conduction_band_eV": 0.03, "kind": "shallow donor"}]}, "structure": {"cell": {"a": 5.954, "b": 10.314, "c": 5.949, "beta": 109.48}, "sites": [["Sr", "2a", 0, 0, 0], ["Ca", "2d", 0, 0.5, 0.5], ["Ca", "4g", 0, 0.3334, 0], ["Ca", "4h", 0, 0.1683, 0.5], ["O", "4i", 0.2582, 0, 0.7435], ["O", "8j", 0.2433, 0.3281, 0.7462]], "relaxed_in": "r²SCAN", "starting_structure": "a calculated one from the Alexandria database"}, "ground_state": {"method": "r²SCAN", "program": "our DFT code", "energy_above_hull_meV_per_atom": 19, "magnetic_order": "none"}, "notes_on_the_results": {"notes": ["VASP then ran HSE06 on two of the defect's structures and on the perfect cell, with the atoms held. Those are the states that were stable in r²SCAN or might become so, and the hybrid hasn't tested any other charge. The valence-band top is the perfect cell's highest level, moved by r²SCAN's step from its k-point to the true top, and the gap of 5.2 eV is HSE06's by our DFT code.", "As the Fermi level rises through the gap, the defect's charge goes from +1 to 0. (+1/0) is shallow: no deeper state of its electron was found, and a hydrogen-like model with a calculated band mass of 0.56 free-electron masses binds it by roughly 0.032 eV. No negative state was found to be stable in the gap.", "Counting from the valence-band top, the study from r²SCAN's energies, in the same gap, has (+1/0) shallow, about 0.032 eV from the conduction-band bottom by a hydrogen-like model.", "At a charge of +1, it has 5 Ca at 2.59 to 2.65 Å and 1 Sr at 2.72 Å, where O had 5 Ca at 2.35 to 2.44 Å and 1 Sr at 2.49 Å.", "In HSE06 some of the charge is in a band at a charge of 0, so that state is left out.", "At a charge of −1 the extra electrons spread widely from each of the search's usual starting structures that settled in PBEsol, whose conduction band lies too low. So four distorted starting structures were relaxed again at a k-point where that band lies 0.58 eV higher. None gave a settled structure with those electrons localised in the gap. A DX centre isn't ruled out.", "These further numbers aren't settled. A state at a charge of 0 isn't counted, since some of the charge is in a band. If it is counted, then by HSE06's own states, at +1 and 0, (+1/0) lies 0.06 eV below the conduction-band bottom. The energy of so spread an electron depends on the cell. At its one k-point, the perfect crystal's lowest empty level lies 0.30 eV above the conduction-band bottom, and the electron gains up to 0.15 eV by exchange with itself.", "A shallow level's depth isn't the hybrid's own, since the model takes its mass and permittivity from the study in r²SCAN. HSE06 often makes so wide a gap too narrow, by a few tenths of an eV or, in the widest, by over 2 eV, so levels may lie further from one edge or both than is given, and one just inside the true gap may be missed."]}, "run_times": {"this_property": ["Our DFT code, r²SCAN single point (12 atoms, 60 k-points): 9 s on 4 vCPUs (AMD EPYC).", "Our DFT code, HSE06 single point with band energies (12 atoms, 36 k-points, bands at 1 k-point): 34 s on 16 vCPUs (AMD EPYC).", "Our DFT code, r²SCAN single point with band energies (12 atoms, 5×5×5 k-mesh, bands at 4 k-points): 13 s on 4 vCPUs (AMD EPYC).", "Our DFT code, r²SCAN DFPT Γ-point phonons, permittivity and Born charges with their ground state (12 atoms, 60 k-points, further k-points of its own for the field's response): 26 s on 16 vCPUs (AMD EPYC).", "pydefect, finite-size charge corrections, 11 runs: 2 to 3 s each on 4 vCPUs (AMD EPYC), summing to 31 s.", "Its runs, timed or not, include those on the perfect crystal, and the semilocal search for the defect's structures."]}}